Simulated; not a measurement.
{"formula": "Ti2VRh", "space_group": "P4/mmm", "property": "optical response and colour of a metal", "method": {"name": "r²SCAN", "program": "dft", "known_error": "In our tests on 21 metals, its reflectance near 633 nm missed the measured one by 4 percentage points in the median, but by 19 to 28 in copper, TiN and AuAl₂, and in an earlier test by 38 in VN."}, "notes": ["The spectrum is that of independent particles, without local fields or spin–orbit coupling. The free electrons' damping isn't calculated, but taken as 0.1 eV. The transitions between bands are smeared by 0.1 eV, and their lifetimes, which would smooth peaks and dips, are left out.", "A reflectance is a flat surface's at normal incidence, and the colour is that of its mirror reflection in daylight. They and ε are means over polarisations. The film is free-standing and has that mean ε, and the sunlight is AM1.5G. The sphere is far smaller than the wavelength, and a value for a range is a mean over photon energy. The dip is the lowest clear local minimum from 390 to 750 nm, and its place is only rough.", "These are the figures of the magnetic order that is given, and can change much with that order. The plasma energy and colour can be far off if the moments are false.", "The lowest plasmon is taken as the first energy at which ε₁ rises through zero with an ε₂ under 2, or under 5 if that zero is sharp. The strongest peak of energy loss can lie far higher. Over 8 eV ε₁ often grazes zero, so the plasmon can be many eV wide, and another zero could have counted. Its energy hasn't been tested against measurement.", "The remaining notes are on the crystal's structure and ground state.", "r²SCAN can give a metal moments that are too large, or that the real one lacks, and can choose the wrong order."], "structure": {"cell": {"a": 3.076, "c": 6.338}, "sites": [["Ti", "2g", 0, 0, 0.2531], ["V", "1c", 0.5, 0.5, 0], ["Rh", "1d", 0.5, 0.5, 0.5]], "relaxed_in": "r²SCAN", "starting_structure": "a calculated one from the Alexandria database"}, "values": {"unscreened_plasma_energy_of_free_electrons_eV": 3.17, "least_unscreened_plasma_energy_over_polarisations_eV": 2.98, "polarisation_of_plasmon_and_onset": "none, as they are those of the mean ε", "lowest_plasmon_eV": 9.8, "interband_onset_eV": null, "reflectance_percent": {"450 nm": 46, "550 nm": 53, "633 nm": 58, "650 nm": 59}, "permittivity_at_633_nm": {"ε1": -1.4, "ε2": 23}, "dip_in_reflectance": {"wavelength_nm": 450, "reflectance_percent": 46}, "interband_ε2": {"0.5 eV": 73, "0.75 eV": 53, "1 eV": 47, "1.25 eV": 41, "1.5 eV": 32, "2 eV": 22, "3 eV": 19, "5 eV": 9.9}, "plasmonic_quality_−ε1/ε2_at_633_nm": 0.06, "colour_CIELAB": {"L*": 78, "a*": 2, "b*": 7, "C*": 7}, "sunlight_absorbed_by_an_opaque_piece_percent": 41, "daylight_through_a_10_nm_film_percent": 23, "width_of_hyperbolic_range_eV": 0.0, "absorption_of_a_small_sphere_in_water_um2_per_um3": {"400 to 700 nm": 12, "700 to 1350 nm": 4.0}, "mean_interband_ε2_from_800_to_2500_nm": 47}, "ground_state": {"method": "r²SCAN", "program": "dft", "energy_above_hull_meV_per_atom": 6, "magnetic_order": "antiferromagnetic"}, "notes_on_the_results": {"notes": ["The free electrons' plasma energy is 3.17 eV (3.3 across c and 3.0 along c). The mean ε₁ first rises through zero at 0.81 eV, but with an ε₂ of 54 that is too damped to count as a plasmon. The lowest zero that is sharp, or has little loss, is the plasmon at 9.80 eV.", "Up to 8 eV, the mean ε₂ of the transitions between bands has a local peak of 24 at 3.6 eV. It is already over 1 at 0.3 eV, the lowest energy that is looked at, so no onset is given. A clear window, in which it stays under 1 just above the plasmon, is looked for only where the plasmon lies under 5 eV.", "At 633 nm, by axis, ε is −5.5 + 21i across c and 6.7 + 27i along c. Depending on the polarisation, it reflects 60% across c and 55% along c, a contrast of 5 points.", "The absorption of a small sphere of it in water has no strong, clear peak between 0.5 and 5 eV, but rises to 42 μm² per μm³ by 5 eV. The sphere's plasmon needs ε₁ near −3.5 and a small ε₂.", "From 1.10 eV to 2.35 eV, ε₁ is negative for one polarisation and positive for another, and that is the widest of several such stretches. But to count as hyperbolic it has to be larger in size than ε₂ in both, and no such range is 0.05 eV wide. Within that stretch it comes nearest at 1.60 eV, where ε is −9.2 + 31i across c and 7.8 + 25i along c."]}, "run_times": {"this_property": ["r²SCAN single point with independent-particle optics (8 atoms, 720 k-points, 180-point k-mesh for the optics, 132 bands, k·p interpolation between the k-points, spin-polarised): 2.5 min on 4 vCPUs (AMD EPYC)."]}}